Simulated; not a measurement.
{"step": "SiH3N(CH3)2* → N(CH3)2* + SiH3*", "covered_by": "acac*, 5 in the cell, or 3.4 a nm²", "abbreviations": {"acac": "acetylacetonate, C5H7O2"}, "face": "CoSi₂(111)", "about": "Part of a network of reactions for the thermal atomic layer deposition of CoSi2 on itself. The slab was cut from the crystal at rev-vdW-DF2's lattice (a = 5.349 Å), and is 10.7 Å thick, with its lowest 50% of atoms held and Si outermost. In rev-vdW-DF2 it had the lowest surface energy of 18 endings of 9 low-index faces that aren't polar, each in its smallest cell, at chemical potentials midway between those of the film's equilibria with its two neighbouring solids. In rev-vdW-DF2's tests of this slab with Cl, CO and an adatom, a finer k-mesh than the energies' moved an energy of adsorption by up to 0.02 eV (1.6%), a wider cell (where the site was the same) by 0.01 eV (1.2%), and more held layers by 0.09 eV (7.5%), where the percentages are of those energies' mean size.", "method": "Plane-wave PAW DFT in our DFT code. rev-vdW-DF2 made the structures and vibrations, from starts that learned potentials proposed, and r²SCAN+rVV10, optB88-vdW and RPBE are single points on those structures. optB88-vdW is close kin to rev-vdW-DF2, so their agreement shows little. RPBE has no dispersion, so it binds large fragments too weakly, to the slab and to each other. A star marks what is adsorbed. Energies are electronic, with no zero-point energy unless they say so. PET-MAD ran with D3 dispersion. The slab is Co48Si96, with its lowest 72 atoms held, in a cell of 1.49 nm² by 30 Å, with a dipole correction. Its k-mesh is 2×2 shifted for structures and 3×3 shifted for energies, which are extrapolated from a Gaussian smearing of 0.2 eV. Each energy had a search for lower electronic states. rev-vdW-DF2's also tested for a magnet, and the other methods have spin only where it found one. In a bond or a structure the slab's atoms are marked (s) and the layer's (l), and z is from the slab's highest atom under the layer alone. Atoms count as bonded within 1.22 times the sum of their covalent radii plus 0.1 Å, and hollows of different stacking aren't told apart. Wavenumbers are with the slab held still, so by the reduced mass the stretch of a bond to one of its atoms is too low, by up to about half where that atom is much the lighter. The layer is held still too, so the stretch of a heavy atom's bond to one of its light atoms can be several times too low. The layer's copies are spectators, and whatever the equation names is added to them. Every structure has that same count, which stay whole on the slab but are arranged anew, and its energy is taken against the layer alone, as its own search arranged it, which needn't be the lowest way. What is added can squeeze the spectators into the rest of a small cell, which can cost more than on a wide face at this coverage. Only a metal atom that is added, bare or in a complex, may bond to spectators, and not if one of its ligands is their like. Any other bond to one counts as another species, and so as another step. Whether such a layer would form, or last at a process's temperature, isn't tested here. Each reactant and product is at its lowest found, in a cell of its own with the whole layer. But SiH3N(CH3)2* was sought by landing the free molecule, so a lower form may lie behind a barrier. A path may pass through such a form, and the values still count from the given one.", "the_layer_alone_in_rev-vdW-DF2": {"copies_by_their_bonds": {"O to 1 Si (×2)": 5}}, "search": "The learned potential PET-MAD began 18 scans and 40 guesses with the bonds half made, tried tops in 64 further arrangements of the spectators, and refined the lowest. DFT tried 1 of its lowest paths, and a lower one may exist. Moves between sites, of the spectators too, are taken to be faster than the step.", "known_errors": ["Against 15 barriers of small molecules on Ru, Rh, Ir and NiAl, derived from measurements (three are those of functionals that match molecular beams, one of them RPBE), the mean absolute error was 0.41 eV (46% of the mean size) in rev-vdW-DF2, 0.50 (55%) in r²SCAN+rVV10, 0.35 (39%) in optB88-vdW and 0.16 (18%) in RPBE. On average rev-vdW-DF2 put the 7 from the gas 0.56 eV (77%) too low, the 5 splittings on the surface 0.29 eV (31%) too low and the 3 recombinations 0.28 eV (22%) too high. In rev-vdW-DF2, 29 differences between them of over 0.2 eV (0.87 on average) were 58% off, and 86% had the right sign. So rev-vdW-DF2 missed our pass mark (0.2 eV and 25%, with differences under 50% off and 85% right in sign). RPBE met it. Trends between faces are barely tested. No measured case had a halogen, a precursor or a large ligand, or was on Mo or a silicide.", "That check is of clean faces. Among spectators only two values were checked, water's binding among O on Ru and CO's barrier to burning among O on Rh (with 0.44 of a layer, against the measured 0.5), and the mean absolute error was 0.18 eV (20% of the mean size) in rev-vdW-DF2, 0.33 (37%) in r²SCAN+rVV10, 0.18 (21%) in optB88-vdW and 0.27 (30%) in RPBE. These are too few for a pass.", "A lower arrangement may exist. A fragment that is no step's reactant has seldom had such a start.", "Of 161 random states and tops on covered faces, a search twice as long from another seed found one lower by over 0.1 eV for 29 (18%), by 1.12 eV at most, and only a higher one for 25. It found one for 1 of the 2 that had none.", "In 14 random cases with no spin in the narrower cells, VASP's r²SCAN+rVV10 gave the saddles' heights over their two ends within 0.008 eV of this program's on average (1.0% of their mean size), and 0.04 eV at worst."], "outcome": "The top is a saddle that was converged on DFT's forces, with a negative curvature along its mode. DFT relaxations from its two sides gave the structures before and after it. Those could stop at 0.05 eV/Å, so either may be a shelf and no true minimum.", "top_above_the_reactants_eV": {"covered": {"r²SCAN+rVV10": 1.6, "optB88-vdW": 1.69, "RPBE": 3.67}}, "top_above_the_free_molecule_eV": {"covered": {"r²SCAN+rVV10": 1.26, "optB88-vdW": 1.23, "RPBE": 3.83, "signs": "agree"}}, "entrance": {"about": "A rough estimate of what it costs to get through the layer. PET-MAD pressed the molecule through the layer onto the slab and lifted it off in several ways, and DFT relaxed only the highest point of the lowest one or two, with the height of its centre held and springs that keep its bonds from stretching far, which can raise it. A point whose layer then moved by over 0.8 Å is passed over, so the easiest way in may be lower. It lay 2.0 Å from the slab. That is no saddle, it includes any rearranging of the layer, and the factor has no entropy. In rev-vdW-DF2 it takes 0.9 eV/Å to hold it there, so it's on a steep slope, and the top lies elsewhere. The layer moved by up to 0.4 Å in that relaxation, so a point further in may lie higher.", "above_the_free_molecule_eV": {"r²SCAN+rVV10": 0.6, "RPBE": 2.52, "signs": "agree"}, "°C": [200, 300, 400], "log10_Boltzmann_factor": {"rev-vdW-DF2": [-8.0, -6.6, -5.6], "r²SCAN+rVV10": [-6.4, -5.2, -4.5], "optB88-vdW": [-8.0, -6.6, -5.6], "RPBE": [-26.8, -22.1, -18.8], "range": [20.4, 16.9, 14.3], "range_without_RPBE": [1.6, 1.4, 1.1]}}, "rates": {"about": "By transition-state theory, at kT/h over the highest in free energy of the top and the two sides, with no tunnelling, diffusion or count of equivalent paths. Where two fragments meet, a constant is per site, and is to be multiplied by both coverages. The adsorbate's atoms vibrate harmonically on a rigid slab, with imaginary modes and those under 50 cm⁻¹ raised to that, which understates the entropy of what is loosely bound. They leave out the layer's own vibrations and the entropy of its arrangements. The products apart have no energy here, so no rise to them is counted.", "°C": [200, 300, 400], "forward": {"rev-vdW-DF2_zero_point_change_to_the_top_eV": 0.06, "rev-vdW-DF2_prefactor_over_the_top_at_300_°C_per_s": "3.4e+09", "log10_rate_constant_per_s": {"rev-vdW-DF2": [-8.1, -5.1, -3.0], "r²SCAN+rVV10": [-8.0, -5.1, -3.0], "optB88-vdW": [-9.0, -5.9, -3.6], "RPBE": [-30.0, -23.2, -18.4], "range": [22.0, 18.1, 15.4], "range_without_RPBE": [1.0, 0.8, 0.6]}}, "from_the_gas": {"about": "Of an ideal gas that is trapped at every collision, and then either leaves or takes this step, on 15 sites a nm². It assumes a free way to where the path begins, which may be a ready hole in the layer, so the real chance may be orders of magnitude lower, as by the entrance's factor.", "collisions_per_site_and_s_at_10_Pa": [9300.0, 8500.0, 7800.0], "log10_chance_per_collision_if_the_way_in_is_free": {"rev-vdW-DF2": [-21.6, -19.0, -17.2], "r²SCAN+rVV10": [-21.4, -18.8, -17.0], "optB88-vdW": [-21.1, -18.6, -16.8], "RPBE": [-48.8, -41.4, -36.3], "range": [27.7, 22.8, 19.5], "range_without_RPBE": [0.5, 0.4, 0.4]}}}, "in_rev-vdW-DF2": {"apart": {"SiH3N(CH3)2*": "it lies clear of the slab", "SiH3*": "Si to 1 Co and 1 Si; H to 1 Co"}, "along_the_path": {"before": {"eV_against_the_top_on_the_structures_mesh": -0.42, "parting_N5–Si10_Å": 1.95, "bonded": "N to 1 Si; Si to 1 Co and 1 Si; H to 1 Si"}, "top": {"eV_against_the_top_on_the_structures_mesh": 0.0, "parting_N5–Si10_Å": 2.27, "bonded": "N to 1 Si; Si to 1 Co and 2 Si"}, "after": {"eV_against_the_top_on_the_structures_mesh": -0.18, "parting_N5–Si10_Å": 2.83, "bonded": "N to 1 Si; Si to 1 Co and 1 Si"}}, "at_the_top": {"bonds_to_the_slab_Å": {"N5–Si(s)": [1.82], "Si10–Co(s)": [2.3], "Si10–Si(s)": [2.75, 2.77]}, "own_bonds_Å": {"C1–N5": 1.44, "N5–C6": 1.46, "N5–Si10": 2.27, "Si10–H11": 1.54, "Si10–H12": 1.51, "Si10–H13": 1.5}, "bader_charge_e": -0.69, "bader_charges_e": {"C1": 0.35, "N5": -1.44, "C6": 0.31, "Si10": 2.03}, "work_function_eV": {"the_layer_alone": 2.62, "with_it": 2.48}, "wavenumbers_cm-1": "35i 141 148 195 214 268 274 280 323 332 358 512 533 674 690 869 948 982 1054 1066 1075 1126 1189 1231 1375 1396 1406 1421 1434 1458 1932 2076 2081 2861 2885 2955 2973 2988 3128", "to_the_nearest_spectators_Å": ["H8–O(l) 2.25", "H4–C(l) 2.33", "Si10–O(l) 2.82"], "structure_Å": "C1 0.00 0.00 2.48; H2 -1.03 -0.39 2.57; H3 0.45 0.10 3.49; H4 -0.06 0.98 2.01; N5 0.84 -0.82 1.64; C6 1.03 -2.17 2.17; H7 1.25 -2.09 3.25; H8 0.15 -2.80 2.01; H9 1.90 -2.65 1.69; Si10 2.93 0.06 1.64; H11 4.40 0.47 1.83; H12 2.28 1.38 1.96; H13 2.92 -0.71 2.93; Si(s) 0.90 -0.46 -0.14; Co(s) 3.19 -0.35 -0.60; Si(s) 4.56 1.69 0.11; O(l) -2.03 -2.46 1.56; C(l) 0.14 3.20 2.70; O(l) 4.74 -2.09 1.75"}}, "notes": ["SiH3N(CH3)2* is bound differently on the clean face (N to 1 Si), so the two faces' values are of unlike states.", "Some of the clean face's values are from a cell of another width.", "The clean face's top is no saddle.", "In RPBE the reactant lies above the free molecule at this structure, so barriers and rates from that state mean little there."], "doubts": ["Some of these results are doubtful; see the notes after them."], "notes_on_the_results": {"doubts": ["SiH3N(CH3)2*, with the layer, moves an atom of the slab by about 0.91 Å, so it doesn't simply lie on the face as that was cut.", "In rev-vdW-DF2 1 of 5 starts of SiH3N(CH3)2* didn't stay as they were. The lowest of those became SiH2N(CH3)2* + H*, 0.90 eV above the given state, which may be short-lived.", "On PET-MAD 9 of 56 starts of SiH3N(CH3)2* broke up, so it may split where it reaches the slab, as most of those starts put it in a ready hole in the layer. Its state is only the lowest that stayed whole.", "SiH3*, with the layer, moves an atom of the slab by about 0.96 Å, so it doesn't simply lie on the face as that was cut.", "The top, with the layer, moves an atom of the slab by about 1.01 Å, so it doesn't simply lie on the face as that was cut.", "The clean face's top moves an atom of the slab by 0.89 Å, so it doesn't simply lie on the face as that was cut."]}, "run_times": ["a search for a fragment's layers with the learned potential PET-MAD (270 atoms): 12,859 s on 16 vCPUs (AMD EPYC).", "anneals by molecular dynamics, and relaxations with a learned potential, and not DFT (214 atoms): 112 s on one shared H100.", "relaxations with a learned potential, and not DFT (214 atoms): 5 s on one shared H100.", "rev-vdW-DF2 relaxation of a slab in our DFT code, 5 runs (214 atoms): 685 to 832 s each on 16 vCPUs (AMD EPYC, Intel Xeon).", "rev-vdW-DF2 single point on a slab in our DFT code, with a search for lower electronic states, 3 runs (214 to 227 atoms): 415 to 589 s each on 32 vCPUs (AMD EPYC).", "a search for a fragment's poses with the learned potential PET-MAD (157 atoms): 1,300 s on 16 vCPUs (Intel Xeon).", "a search for a step's saddles with the learned potential PET-MAD, 2 runs (157 to 227 atoms): 5,531 to 6,371 s each on 16 vCPUs (AMD EPYC, Intel Xeon).", "a search for a fragment's poses among spectators with the learned potential PET-MAD (227 atoms): 3,321 s on 16 vCPUs (Intel Xeon).", "rev-vdW-DF2 search for a saddle and its ends in our DFT code, with the learned potential PET-MAD choosing the steps (227 atoms): 2,352 s on 16 vCPUs (Intel Xeon).", "r²SCAN+rVV10 single point on a slab in our DFT code, with a search for lower electronic states, 2 runs (214 to 227 atoms): 202 to 353 s each on 32 vCPUs (AMD EPYC, Intel Xeon).", "optB88-vdW single point on a slab in our DFT code, with a search for lower electronic states, 2 runs (214 to 227 atoms): 65 to 72 s each on 32 vCPUs (AMD EPYC).", "RPBE single point on a slab in our DFT code, with a search for lower electronic states, 2 runs (214 to 227 atoms): 63 to 69 s each on 32 vCPUs (AMD EPYC, Intel Xeon).", "rev-vdW-DF2 single point on a slab in our DFT code, with a search for lower electronic states (214 atoms): 122 s on 16 vCPUs (Intel Xeon).", "rev-vdW-DF2 force constants of an adsorbate by finite differences in our DFT code, 3 runs (227 atoms): 874 to 2,253 s each on 16 vCPUs (AMD EPYC, Intel Xeon)."]}